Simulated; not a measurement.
{"formula": "BaMg2O3", "space_group": "Immm", "property": "effective masses", "method": {"name": "r²SCAN without spin–orbit coupling or phonons, as the bare bands' conductivity masses, averaged over each edge's carriers at 300 K", "program": "The DFT code and BoltzTraP2 26.3.1", "known_error": "In our tests against HSE06 with spin–orbit coupling, r²SCAN's mean masses were 8% off for the electrons of 12 semiconductors and 13% off for the holes of nine, which were mostly too light."}, "notes": ["A carrier's mass is the harmonic mean over directions.", "The distance to the next band is the least at one k-point, among the states within 0.1 eV of the edge.", "Coordinates of k are in the reciprocal axes of the conventional cell.", "The remaining notes are on the crystal's structure and ground state.", "The gap in r²SCAN is typically 20 to 30% too narrow, by our tests."], "values": {"electron_mass_mₑ": 0.57, "electron_masses_by_direction_mₑ": {"along a": 0.37, "along b": 0.64, "along c": 0.95}, "electron_density_of_states_mass_mₑ": 0.6, "effective_density_of_conduction_states_at_300_K_per_cm3": 1.2e+19, "conduction_bottom_at": "zone-boundary point k = (0, 0, 1)", "distance_to_the_next_conduction_band_eV": 2.13, "hole_mass_mₑ": 1.2, "hole_masses_by_direction_mₑ": {"along b": 0.63, "along a": 1.6, "along c": 2.7}, "hole_density_of_states_mass_mₑ": 1.3, "effective_density_of_valence_states_at_300_K_per_cm3": 3.7e+19, "valence_top_at": "Γ", "distance_to_the_next_valence_band_eV": 0.41}, "structure": {"cell": {"a": 3.593, "b": 4.175, "c": 10.58}, "sites": [["Ba", "2a", 0, 0, 0], ["Mg", "4i", 0, 0, 0.3088], ["O", "2c", 0.5, 0.5, 0], ["O", "4j", 0.5, 0, 0.2163]], "relaxed_in": "r²SCAN", "starting_structure": "a calculated one from the Open Quantum Materials Database"}, "ground_state": {"method": "r²SCAN", "program": "dft", "energy_above_hull_meV_per_atom": 46, "magnetic_order": "none"}, "run_times": {"this_property": ["r²SCAN single point with band energies, 5 runs (6 atoms, 128 k-points): from 7 s (bands at 112 k-points) to 17 s (bands at 320 k-points) on 4 vCPUs (Intel Xeon), summing to 65 s.", "BoltzTraP2, band interpolation and Boltzmann transport (6 atoms, 5 bands, 617 irreducible k-points): 14 s on 4 vCPUs (AMD EPYC).", "Together these used 5.3 vCPU-minutes."]}}